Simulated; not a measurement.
{"formula": "VSb2O5", "space_group": "C2/c", "property": "refractive index and optical absorption", "method": {"name": "r²SCAN+U by independent particles, moved to HSE06's gap, without excitons, local fields, phonons or spin–orbit coupling", "program": "dft", "known_error": "We have no test on magnets, and in our tests on 54 other crystals with direct gaps over 1.2 eV, it missed the refractive index measured below the gap by 3% on average."}, "notes": ["In a magnet one shift for all transitions is crude, and those within an ion's own shell, which colour many such crystals, are missing. If p, d or f levels of Sb form a band edge, spin–orbit coupling mixes them, which can brighten a weak or forbidden transition, though not one that parity forbids, and can shrink the spread between polarisations.", "The onsets share the error of HSE06's gap. In our tests on seven magnetic oxides of Ti or V, HSE06's gap was 0.9 to 2.2 eV wider than the measured one.", "The remaining notes are on the crystal's structure and ground state.", "r²SCAN+U can choose the wrong magnetic order, or give one to a crystal that really has none.", "A U can give moments to a compound with one d electron that really has none, as it does the metal SrVO₃, and VO₂, whose ions really pair."], "structure": {"cell": {"a": 18.068, "b": 4.887, "c": 5.511, "beta": 95.34}, "sites": [["V", "4e", 0, 0.1297, 0.25], ["Sb", "8f", 0.161, 0.2182, 0.6516], ["O", "4e", 0, 0.4563, 0.25], ["O", "8f", 0.0708, 0.0006, 0.0239], ["O", "8f", 0.2055, 0.09, 0.3528]], "relaxed_in": "r²SCAN+U (U = 1 eV on V)", "starting_structure": "a measured one from the Crystallography Open Database"}, "values": {"refractive_index_at_long_wavelengths": 2.08, "electronic_permittivity": 4.32, "refractive_index_at_589_nm": 2.14, "refractive_index_at_589_nm_by_polarisation": {"nearly perpendicular to the bc plane": 2.12, "along b": 2.15, "at 8° from c": 2.15}, "birefringence_at_long_wavelengths": 0.033, "birefringence_at_589_nm": 0.031, "abbe_number": 24, "onset_of_direct_absorption_at_1_per_μm_eV": 3.69, "onset_above_band_gap_eV": 0.13, "onset_of_direct_absorption_at_10_per_μm_eV": 4.72, "direct_absorption_at_589_nm_per_μm": 0, "efficiency_of_an_ideal_solar_cell_0.5_μm_thick_by_direct_absorption_percent": 0.6}, "ground_state": {"method": "r²SCAN+U", "program": "dft", "energy_above_hull_meV_per_atom": 15, "magnetic_order": "antiferromagnetic"}, "notes_on_the_results": {"notes": ["Every transition is moved up by 1.21 eV, which makes the least direct gap 3.64 eV, as in HSE06. The band gap in HSE06 is 3.56 eV, and without phonons nothing is absorbed between the two.", "The transition across r²SCAN+U's least direct gap is weak: its Kane energy 2|p|²/m is 0.06 eV, as a mean over polarisations. That is summed over the 2 transitions within about 0.03 eV of the lowest. The first transition at that point whose mean Kane energy is 1 eV or more lies 1.32 eV higher.", "Some polarisation reaches 1 per μm at 3.65 eV, and at 4.55 eV all of them do, a spread of 0.90 eV. The first polarisation lies at 10° from a and the last nearly perpendicular to the ac plane, 84° apart.", "Up to 11 eV, the mean ε₂, smoothed, has a peak of 7.2 at 8.5 eV."]}, "run_times": {"this_property": ["HSE06 single point with band energies (32 atoms, 16 k-points, bands at 7 k-points, spin-polarised): 1.8 min on 16 vCPUs (AMD EPYC).", "r²SCAN+U single point with independent-particle optics, 2 runs (32 atoms, 80 k-points, spin-polarised): 79 s (1 k-point for the optics, 67 empty bands) and 66 min (121 empty bands) on 16 vCPUs (AMD EPYC).", "Together these used 18 vCPU-hours."]}}